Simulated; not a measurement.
{"formula": "CaNiCu", "space_group": "Cm", "property": "electric field gradients and quadrupole couplings", "method": {"name": "r²SCAN", "program": "our DFT code", "known_error": "In our tests on 74 crystals, 83 quadrupole couplings of various elements lay typically 10% from the measured ones, and within 25% four times in five, though small ones can be far off."}, "notes": ["The gradients are for atoms at rest. Vzz is the tensor's principal value of largest size. A coupling is the size of eQVzz/h, for the isotope's tabulated quadrupole moment Q (Stone, IAEA, INDC(NDS)-0833, 2021). A site's number counts its element's sites in the structure's order."], "caution": "Some of these results are doubtful; see the notes after them.", "structure": {"cell": {"a": 10.328, "b": 4.039, "c": 5.593, "beta": 110.31}, "sites": [["Ca", "2a", 0, 0, 0], ["Ca", "2a", 0.2176, 0, 0.6113], ["Ni", "2a", 0.3128, 0, 0.1786], ["Ni", "2a", 0.71, 0, 0.991], ["Cu", "2a", 0.506, 0, 0.5954], ["Cu", "2a", 0.8856, 0, 0.4108]], "relaxed_in": "r²SCAN", "starting_structure": "a calculated one from the Alexandria database"}, "values": {"sites": {"Ca1": {"Vzz_1e21_V_per_m2": -3.54, "asymmetry": 0.42, "isotope": "43Ca", "quadrupole_coupling_size_MHz": 3.5, "highest_NQR_line_MHz": 0.736}, "Ca2": {"Vzz_1e21_V_per_m2": -3.09, "asymmetry": 0.69, "isotope": "43Ca", "quadrupole_coupling_size_MHz": 3.05, "highest_NQR_line_MHz": 0.62}, "Ni1": {"Vzz_1e21_V_per_m2": 0.91, "asymmetry": 0.73, "isotope": "61Ni", "quadrupole_coupling_size_MHz": 3.56, "highest_NQR_line_MHz": 1.93}, "Ni2": {"Vzz_1e21_V_per_m2": 1.77, "asymmetry": 0.49, "isotope": "61Ni", "quadrupole_coupling_size_MHz": 6.95, "highest_NQR_line_MHz": 3.61}, "Cu1": {"Vzz_1e21_V_per_m2": 4.96, "asymmetry": 0.74, "Vzz_axis": "at 84° to its shortest bond (to Cu)", "isotope": "63Cu", "quadrupole_coupling_size_MHz": 26.4, "highest_NQR_line_MHz": 14.4}, "Cu2": {"Vzz_1e21_V_per_m2": 4.94, "asymmetry": 0.43, "Vzz_axis": "at 81° to its shortest bond (to Ni)", "isotope": "63Cu", "quadrupole_coupling_size_MHz": 26.3, "highest_NQR_line_MHz": 13.5}}}, "ground_state": {"method": "r²SCAN", "program": "our DFT code", "energy_above_hull_meV_per_atom": 53, "magnetic_order": "none"}, "notes_on_the_results": {"notes": ["By Löwdin's projections, Cu1's d orbitals hold 9.76 electrons, and dxy + dx²−y² − (dxz + dyz)/2 − dz² is −0.04, with z along the axis of Vzz; Cu2's d orbitals hold 9.76 electrons, and dxy + dx²−y² − (dxz + dyz)/2 − dz² is −0.03, with z along the axis of Vzz. These counts move charge from anions to cations, so they compare only between sites with like neighbours, and to about 0.03 electron. A positive imbalance makes Vzz more positive, but uneven p orbitals, which aren't counted, often outweigh it.", "The gradient at Ni1 and Ni2 is less sure than the known error says. In our repeats of gradients over 0.3 × 10²¹ V/m² that passed our other checks, our DFT code's and VASP's sizes differed by over a quarter at 17 of 48 sites of Ni and 12 of 44 of Ir, against 4% of all others.", "At Ca1, Ca2, Ni1 and Ni2, a coarser mesh of k-points may change the gradient by up to a quarter, or by 0.04 × 10²¹ V/m² where it is small.", "The remaining notes are on the crystal's structure and ground state.", "Another structure of this formula, one from OQMD in space group Imma, lies 46 meV per atom below the crystal."]}, "run_times": {"this_property": ["Our DFT code, r²SCAN single point with electric field gradients, 2 runs (6 atoms): 47 s (1,944 k-points) and 2.7 min (3,600 k-points) on 16 vCPUs (Intel Xeon).", "Our DFT code, r²SCAN single point (6 atoms, 784 k-points): 1.7 min on 4 vCPUs (Intel Xeon).", "Together these used 63 vCPU-minutes."]}}